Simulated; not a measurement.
{"formula": "MgCO3·3H2O", "space_group": "P2_1/c", "property": "band gap", "method": {"name": "HSE06, without phonons or spin–orbit coupling, but for the values that name the coupling", "program": "dft"}, "notes": ["Coordinates of k are in the reciprocal axes of the conventional cell."], "structure": {"cell": {"a": 7.557, "b": 5.342, "c": 13.88, "beta": 121.47}, "sites": [["Mg", "4e", 0.1099, 0.0785, 0.352], ["H", "4e", 0.1791, 0.6309, 0.0818], ["H", "4e", 0.2838, 0.5804, 0.2122], ["H", "4e", 0.3838, 0.1657, 0.2024], ["H", "4e", 0.3663, 0.1188, 0.085], ["H", "4e", 0.4225, 0.5796, 0.8333], ["H", "4e", 0.4913, 0.1693, 0.3992], ["C", "4e", 0.1794, 0.6278, 0.4125], ["O", "4e", 0.0734, 0.6944, 0.3082], ["O", "4e", 0.153, 0.5689, 0.1398], ["O", "4e", 0.2128, 0.1002, 0.9436], ["O", "4e", 0.2528, 0.6907, 0.9849], ["O", "4e", 0.3685, 0.0877, 0.3363], ["O", "4e", 0.4651, 0.148, 0.1667]], "relaxed_in": "r²SCAN+rVV10", "starting_structure": "a measured one from the Crystallography Open Database"}, "values": {"band_gap_eV": 7.1, "gap_type": "indirect, but nearly direct", "valence_top_at": "zone-boundary point k = (0.5, 0, 0)", "conduction_bottom_at": "Γ", "least_direct_gap_eV": 7.12, "least_direct_gap_at": "Γ", "band_gap_with_spin_orbit_eV": 7.1}, "ground_state": {"method": "r²SCAN+rVV10", "program": "dft", "energy_above_hull_meV_per_atom": 12, "band_gap_eV": 5.7, "magnetic_order": "none"}, "notes_on_the_results": {"notes": ["Spin–orbit coupling doesn't change the gap in r²SCAN on this structure, and so is taken not to change HSE06's."], "on_the_method": {"known_error": "In our tests on 19 crystals other than halides to which it gave over 6 eV, HSE06 missed the measured gap, mostly an edge of absorption, by 0.65 eV on average, and was usually too narrow."}}, "run_times": {"this_property": ["HSE06 single point with band energies (56 atoms, 18 k-points, bands at 6 k-points): 44 s on 16 vCPUs (AMD EPYC).", "r²SCAN single point, 2 runs (56 atoms): 8 s (24 k-points) and 12 s (105 k-points) on 16 vCPUs (AMD EPYC).", "r²SCAN single point with band energies, 2 runs (56 atoms, 24 k-points): 12 s (bands at 20 k-points) and 14 s (bands at 73 k-points) on 16 vCPUs (AMD EPYC).", "r²SCAN+SOC single point with band energies (56 atoms, 24 k-points, with a search for the band edges over many further k-points): 29 s on 16 vCPUs (AMD EPYC).", "Together these used 32 vCPU-minutes.", "Of these, the runs added for a study of the band edges with spin–orbit coupling (methods run: r²SCAN, r²SCAN+SOC) used 20 vCPU-minutes.", "A calculation may also rest on runs that weren't added for it."]}}